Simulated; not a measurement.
{"formula": "GeSe2", "space_group": "I-42d", "property": "a dopant's or impurity's charge states, levels and formation energy", "of": {"defect": "interstitial Zn"}, "series": ["Guests between the atoms in GeSe2 (I-42d)", "Zn between the atoms in different crystals"], "results": {"r²SCAN+rVV10": {"method": {"name": "r²SCAN+rVV10 supercell at one k-point, searched from several starting structures in PBEsol, corrected for its size, and set against HSE06's band edges", "program": "VASP 6.6.1 for the supercells and the alignment of the band edges, and our DFT code for the host's permittivities, gap in HSE06 and competing phases, with our own scripts for the search, the relaxations and the size correction", "known_error": "As it's run here, against 10 measured levels of interstitials (all in Si or Ge), this method was 0.08 eV off on average, or 7% of the gap (18% at worst), where guessing mid-gap is 27% off. Any that it didn't find in the gap (2) count as at its edge. That passed our mark. The tests of the method as it's run here weren't blind: the calculation, and our rules for which values count, were refined after results on those cases had been seen, though nothing was fitted to them. Formation energies were checked only for 8 interstitial 3d metals in Si, and were 0.43 eV (16%) from measured ones on average, and mostly too low.", "formation_energies": "They are VASP's, and aren't shifted to our DFT code's, since no repeat in that code gave one. Only one of the host's elements is set by our DFT code's formation energy of the host. VASP's PAW files here are lighter, and on 247 binary compounds such files' formation energies differed from our DFT code's by 2% on average, but by up to 0.6 eV an ion in oxides."}, "values": {"stable_charges": null, "transition_levels": null, "formation_energy_with_fermi_level_at_valence_band_top_eV": null, "formation_energy_with_fermi_level_in_mid_gap_eV": null}}, "HSE06": {"method": {"name": "HSE06 supercell at one k-point, with the atoms relaxed from where r²SCAN+rVV10 left them after a search in PBEsol, and corrected for its size", "program": "Our DFT code, after the semilocal runs in VASP 6.6.1, with our own scripts for the search, the relaxations and the size correction", "known_error": "As it's run here, against 9 measured levels of interstitials (all in Si or Ge), this method was 0.13 eV off on average, or 12% of the gap (28% at worst), where guessing mid-gap is 26% off. Any that it didn't find in the gap (2) count as at its edge. That missed our pass mark, since it lacked over a fifth of the levels. It gave no value for 1 more. The tests of the method as it's run here weren't blind: the calculation, and our rules for which values count, were refined after results on those cases had been seen, though nothing was fitted to them."}, "values": {"stable_charges": null, "transition_levels": null}}, "DD-RSH-CAM": {"method": {"name": "DD-RSH-CAM supercell at one k-point, with the atoms relaxed from where r²SCAN+rVV10 left them after a search in PBEsol, and corrected for its size", "program": "Our DFT code, after the semilocal runs in VASP 6.6.1, with our own scripts for the search, the relaxations and the size correction", "known_error": "As it's run here, against 9 measured levels of interstitials (all in Si or Ge), this method was 0.23 eV off on average, or 20% of the gap (54% at worst), and mostly too high, where guessing mid-gap is 26% off. Any that it didn't find in the gap (2) count as at its edge. That missed our pass mark, since it lacked over a fifth of the levels. It gave no value for 1 more. The tests of the method as it's run here weren't blind: the calculation, and our rules for which values count, were refined after results on those cases had been seen, though nothing was fitted to them."}, "values": {"stable_charges": null, "transition_levels": null}}}, "explaining_quantities": {"about": "These are for the first supercell, and the charges that came out stable, except those whose energy is only an estimate. Each functional relaxes from the last one's structure, and stops once it's predicted to gain under 8 meV more (16 in r²SCAN, after its first step), so distances may be a few hundredths of an Å off its own minimum, or still the last one's. One k-point can split bonds that should be equal, by as much as 6% for a soft centre in a narrow gap, and so a splitting of that size doesn't show a real distortion. A guest's move off its site may be false too. Orbitals are Kohn–Sham ones at the supercell's one k-point, which misses the band edges, and count from that functional's own valence-band top with no correction for the cell's charge, so they aren't transition levels. The nearest atoms needn't all be bonded.", "host_band_edges_on_r²SCAN+rVV10's_structure_with_the_mean_potentials_aligned": {"r²SCAN+rVV10": {"valence_band_top_eV": 0.0, "conduction_band_bottom_eV": 1.8}, "HSE06": {"valence_band_top_eV": -0.28, "conduction_band_bottom_eV": 2.09}}, "r²SCAN+rVV10": {"moments_and_shares": "within VASP's atomic spheres", "by_charge": {"+2": {"is_settled": false, "nearest_atoms_Å": {"Se": [2.49, 2.5, 2.5, 2.5]}, "largest_move_of_a_host_atom_Å": 0.18, "the_cell's_moment_μB": 0, "highest_filled_orbital": {"eV": -0.19, "percent_on_the_guest": 0}, "lowest_empty_orbital": {"eV": 1.9, "percent_on_the_guest": 2}}, "+1": {"is_settled": false, "nearest_atoms_Å": {"Se": [2.41, 2.45, 2.48, 2.5]}, "largest_move_of_a_host_atom_Å": 0.34, "the_cell's_moment_μB": 1, "moment_on_the_guest_μB": 0.02, "highest_filled_orbital": {"eV": 1.19, "percent_on_the_guest": 3}, "lowest_empty_orbital": {"eV": 1.61, "percent_on_the_guest": 3}}, "0": {"is_settled": false, "nearest_atoms_Å": {"Se": [2.43, 2.47, 2.49, 2.74], "Ge": [2.86, 3.02]}, "largest_move_of_a_host_atom_Å": 1.05, "the_cell's_moment_μB": 0, "highest_filled_orbital": {"eV": 0.28, "percent_on_the_guest": 1}, "lowest_empty_orbital": {"eV": 1.86, "percent_on_the_guest": 2}}}}, "HSE06": {"moments_and_shares": "Hirshfeld's and Voronoi's, in our DFT code", "by_charge": {"+2": {"is_settled": false, "nearest_atoms_Å": {"Se": [2.5, 2.5, 2.51, 2.51]}, "largest_move_of_a_host_atom_Å": 0.19, "the_cell's_moment_μB": 0, "highest_filled_orbital": {"eV": -0.21, "percent_on_the_guest": 0}, "lowest_empty_orbital": {"eV": 2.55, "percent_on_the_guest": 3}}, "0": {"is_settled": false, "nearest_atoms_Å": {"Se": [2.45, 2.46, 2.49, 2.72], "Ge": [2.87, 3.03]}, "largest_move_of_a_host_atom_Å": 1.05, "the_cell's_moment_μB": 0, "highest_filled_orbital": {"eV": 0.37, "percent_on_the_guest": 1}, "lowest_empty_orbital": {"eV": 2.49, "percent_on_the_guest": 2}}}}, "DD-RSH-CAM": {"moments_and_shares": "Hirshfeld's and Voronoi's, in our DFT code", "by_charge": {"+2": {"is_settled": false, "nearest_atoms_Å": {"Se": [2.52, 2.52, 2.52, 2.52]}, "largest_move_of_a_host_atom_Å": 0.2, "the_cell's_moment_μB": 0, "highest_filled_orbital": {"eV": -0.22, "percent_on_the_guest": 0}, "lowest_empty_orbital": {"eV": 2.97, "percent_on_the_guest": 2}}, "0": {"is_settled": false, "nearest_atoms_Å": {"Se": [2.46, 2.48, 2.51, 2.74], "Ge": [2.9, 3.04]}, "largest_move_of_a_host_atom_Å": 1.05, "the_cell's_moment_μB": 0, "highest_filled_orbital": {"percent_on_the_guest": 1}, "lowest_empty_orbital": {"eV": 2.91, "percent_on_the_guest": 2}}}}}, "structure": {"host": {"relaxed_in": "r²SCAN+rVV10", "relaxed_by": "our DFT code", "cell": {"a": 5.793, "c": 9.642}, "sites": [["Ge", "4a", 0, 0, 0], ["Se", "8d", 0.2477, 0.25, 0.125]], "starting_structure": "a calculated one from the Materials Project"}, "defect_in_r²SCAN+rVV10": {"supercell_vectors_Å": [[-11.586, 0.0, 0.0], [0.0, -11.586, 0.0], [-5.793, -5.793, 9.642]], "the_16_nearest_atoms_from_the_guest_by_charge_Å": {"+2, not settled": [["Se", 1.43, 1.52, 1.37], ["Se", 1.53, -1.44, -1.35], ["Se", -1.43, -1.53, 1.37], ["Se", -1.52, 1.45, -1.36], ["Ge", -2.88, 0.06, 2.51], ["Ge", -0.05, -2.88, -2.51], ["Ge", 2.89, -0.05, 2.52], ["Ge", 0.06, 2.9, -2.52], ["Ge", -2.89, -2.9, -0.04], ["Ge", 2.89, 2.91, -0.03], ["Ge", 2.92, -2.89, 0.06], ["Ge", -2.9, 2.91, 0.05], ["Se", -1.47, -1.41, -3.67], ["Se", 1.49, 1.43, -3.67], ["Se", -1.41, 1.48, 3.68], ["Se", 1.42, -1.48, 3.68]], "+1, not settled": [["Se", 1.33, 1.47, 1.37], ["Se", -1.41, -1.46, 1.37], ["Se", 1.52, -1.4, -1.38], ["Se", -1.46, 1.51, -1.37], ["Ge", 2.84, 0.01, 2.5], ["Ge", -2.85, 0.12, 2.51], ["Ge", -0.07, -2.86, -2.5], ["Ge", 0.15, 3.01, -2.45], ["Ge", 2.94, -2.79, 0.05], ["Ge", -2.86, 2.92, 0.04], ["Ge", -2.92, -2.89, 0.01], ["Se", -1.46, -1.35, -3.65], ["Se", 1.52, 1.48, -3.63], ["Ge", 3.02, 3.04, 0.13], ["Se", -1.43, 1.53, 3.75], ["Se", 1.48, -1.42, 3.78]], "0, not settled": [["Se", 0.01, 2.4, 0.38], ["Se", -0.51, -1.08, 2.16], ["Se", 0.21, -0.73, -2.37], ["Se", 2.69, -0.49, 0.16], ["Ge", 1.53, 1.11, 2.14], ["Ge", 1.75, -2.18, -1.14], ["Se", -3.02, -0.69, -0.21], ["Se", 0.15, -3.64, -0.14], ["Ge", -1.63, 0.51, 3.46], ["Ge", 1.41, 3.62, -1.14], ["Se", 2.89, 2.17, -2.29], ["Se", -2.93, 2.15, 2.33], ["Ge", -1.41, -2.1, -3.58], ["Se", -2.86, 2.28, -2.58], ["Ge", -4.37, 0.78, 1.07], ["Se", 3.47, 2.59, 2.31]]}}}, "notes": {"on all the methods": ["Charges from +2 to 0 were calculated, in a supercell of 48 atoms whose images lie 11.6 Å apart. There, at one mean-value k-point, away from Γ, VASP relaxed eleven defect structures with PBEsol, and then, with r²SCAN+rVV10, the best at each charge that the defect held. A relaxation stops, often at its first step in the second functional, once it is predicted to gain under 4 meV more in the first or 8 meV in the second (16 after its first step), and that gain is counted. One that runs out of steps may have up to 50 meV left. The size correction (after Kumagai and Oba) uses a static permittivity of 9.4 to 10.5 by axis.", "At a charge of 0 at least one starting structure didn't settle, or moved atoms too far out for this cell, and is left out. No run was made at a negative charge, since the search stops where PBEsol shows no level of the defect's own for more electrons, so such a state isn't ruled out.", "Only its likeliest places were calculated, so a lower one may have been missed.", "A guest that takes a host atom's site, and leaves that atom between the others, can count as this defect too, but the search often misses such forms. The values aren't compared with those of the two as separate defects, which may cost less.", "Only the nearest neighbours are listed, so longer bonds may be left out.", "Every value leaves out spin–orbit coupling, which in r²SCAN+rVV10 narrows the host's gap by 0.06 eV (4%).", "The host was relaxed with its symmetry kept. On a coarser k-mesh that both codes took, VASP's gap with the supercell's PAW files differs from our DFT code's in HSE06 by +0.000 eV (+0.0%), and in DD-RSH-CAM by −0.019 eV (−0.7%).", "DD-RSH-CAM's share of exact exchange comes from the electronic permittivity in r²SCAN, and wasn't made self-consistent. Fitted to the screening in the random-phase approximation on r²SCAN's bands, its inverse range is 1.19 Å⁻¹.", "The search can miss a lower structure. In the quickest 59 settled defects of a random sample, twelve further random starting structures at each charge that they held lowered the least energy at some Fermi level by over 0.1 eV in 8, in r²SCAN's first supercell, and by up to 1.3 eV (26% of that gap). This record's search had no such random structures.", "To scale any error here, 0.1 eV is 4.2% of this crystal's gap in HSE06. The tests and other runs of ours that the methods' notes cite mostly used earlier builds of the programs."], "on r²SCAN+rVV10": ["The band edges are HSE06's, by our DFT code, 2.4 eV apart, with the top placed by VASP. Aligned by the mean electrostatic potential, HSE06's valence-band top lies 0.28 eV below r²SCAN+rVV10's, and its conduction-band bottom 0.29 eV above r²SCAN+rVV10's, whose gap is 1.80 eV with the supercell's settings. Unless it is said below, a deep level stays put while those edges move, so its depth changes by that edge's shift.", "The defect's levels aren't settled, since at a charge of 0 a rearrangement reached the far half of the cell. Started from the same rearrangement, the perfect supercell gains nothing that matters in PBEsol, so the rearrangement is the defect's own, and reaches too far for this cell.", "The study goes on without counting those runs of the defect, so none of the numbers below is settled. As the Fermi level rises through the gap, the defect's charge goes from +2 to +1, then 0. (+2/+1) lies 1.51 eV above the valence-band top and 0.86 eV below the conduction-band bottom. (+1/0) lies 1.64 eV above the valence-band top and 0.73 eV below the conduction-band bottom.", "At a charge of +2, it has 4 Se at 2.50 Å. At a charge of +1, with one unpaired electron and 55% of the atoms' spin on one Ge and two Se, it has 4 Se at 2.41 to 2.50 Å. At a charge of 0, it has 4 Se at 2.43 to 2.74 Å and 1 Ge at 2.86 Å, and one Ge atom has moved 1.0 Å away from it.", "Formation energy, not settled: 1.36 eV with the Fermi level in mid-gap (−1.01 eV at the valence-band top and 2.14 eV at the conduction-band bottom), under the conditions of growth that favour the defect most, with a chemical potential, counted from the element at 0 K, of −1.24 eV for Zn, in equilibrium with solid GeSe from Alexandria and solid ZnSe from the Materials Project. Where the energy is below zero, the defect would form until it had moved the Fermi level.", "At a charge of +1 the defect can capture a hole from the valence-band top, which frees 1.51 eV. Its luminescence isn't settled, since its levels aren't, so these numbers are only for information. The atoms then move, by 5.9 amu^½ Å in mass-weighted distance, and give 0.53 eV to phonons, so the emission peaks at 0.98 eV. Of that relaxation, 0.02 eV is the correction for the cell's size, mostly for the ions' polarisation beyond it. The motion and its forces are only those within the cell. By the forces that set off that motion, the phonons' mean energy is 19 meV, and so the Huang–Rhys factor is 29. That makes the band 0.23 eV wide at half its height in the cold, and 0.40 eV at 300 K. The two states' parabolas cross 0.45 eV up, which is the classical barrier to capture without light. Any error in HSE06's gap passes into these energies.", "These further numbers aren't settled. Another state at a charge of 0 isn't counted, since a rearrangement reached the far half of the cell. If it is counted, then by r²SCAN+rVV10's own states, at +2, +1 and 0, (+2/0) lies 0.95 eV below the conduction-band bottom.", "The chemical potentials rest on energies at 0 K in r²SCAN+rVV10, by our DFT code, of the elements, the host and any competing phases, each relaxed within its symmetry and searched for lower magnetic states in small cells. Those phases were picked from lists of known and predicted crystals by earlier calculations and learned potentials' estimates, so one may have been missed. Unmeasured cells that seem to be only the host with a little of the guest weren't counted."], "on HSE06": ["The defect's levels aren't settled, since at a charge of 0 a rearrangement reached the far half of the cell. Started from the same rearrangement, the perfect supercell gains nothing that matters in PBEsol, so the rearrangement is the defect's own, and reaches too far for this cell. The study goes on without counting those runs of the defect, so none of the numbers below is settled.", "Our DFT code then relaxed the perfect cell and five of the defect's structures in HSE06, on the same lattice but without dispersion forces. The perfect cell's atoms moved by up to 0.02 Å, which gained 0.05 eV, and the defect's structures were given the same moves beforehand. The valence-band top and the gap of 2.44 eV are HSE06's by our DFT code for the crystal's own cell, whose atoms were relaxed likewise, but on a k-mesh and with its symmetry kept. That widened the gap by 0.07 eV.", "At each structure's end our DFT code searched for a lower electronic state, with the net spin free. The atoms were held in that search, so it can miss a state that is lower only once they have moved. For the states that count it found none more than 0.03 eV lower.", "As the Fermi level rises through the gap, the defect's charge goes from +2 to 0. (+2/0) lies 1.65 eV above the valence-band top and 0.79 eV below the conduction-band bottom. It takes more than one electron at once, but there the charge +1 lies 0.02 eV higher, so near that a negative U isn't shown.", "Counting from the valence-band top, the study from r²SCAN+rVV10's energies, in HSE06's gap of 2.38 eV on r²SCAN's structure, has (+2/+1) at 1.51 eV; (+1/0) at 1.64 eV.", "At a charge of +2, it has 4 Se at 2.51 Å. At a charge of 0, it has 4 Se at 2.45 to 2.72 Å and 1 Ge at 2.87 Å, and one Ge atom has moved 1.1 Å away from it.", "The defect's own relaxation in HSE06 gained 0.01 eV at +2, 0.05 eV at +1 and 0.02 eV at 0.", "At a charge of 0 the defect can capture a hole from the valence-band top, which frees 1.63 eV. Its luminescence isn't settled, since its levels aren't, so these numbers are only for information. The atoms then rearrange, by 23.5 amu^½ Å in mass-weighted distance, and give 1.37 eV to phonons, so the emission peaks at 0.26 eV. Of that relaxation, 0.03 eV is the correction for the cell's size, mostly for the ions' polarisation beyond it. The motion and its forces are only those within the cell. An atom moves by 1.5 Å or more, even to the nearest copy of the final structure. By the forces that set off that motion, the phonons' mean energy is 9 meV, and so the Huang–Rhys factor is 161. That makes the band 0.25 eV wide at half its height in the cold, and 0.63 eV at 300 K. The two states' parabolas cross 0.01 eV up, which is the classical barrier to capture without light. Any error in HSE06's gap passes into these energies. The two charges' structures weren't found in matching places and orientations, and copies that are alike in the crystal can differ in energy in this supercell at its one k-point. So the final state was relaxed again from its copy nearest the initial structure, and ended 0.07 eV higher. The relaxation above is to the state as first found, and is unsure by at least that difference, which is 5% of it. This capture is at the level (+1/0), 1.63 eV above the valence-band top and 0.82 eV below the conduction-band bottom. That isn't among the levels above, since the state at a charge of +1 misses being stable by 0.02 eV where it comes nearest. In that state, with one unpaired electron and 57% of the atoms' spin on one Ge and two Se, it has 4 Se at 2.42 to 2.52 Å.", "These further numbers aren't settled. Another state at a charge of 0 isn't counted, since a rearrangement reached the far half of the cell before the hybrid's own relaxation. If it is counted, then by HSE06's own states, at +2, +1 and 0, (+2/0) lies 0.86 eV below the conduction-band bottom."], "on DD-RSH-CAM": ["The defect's levels aren't settled, since at a charge of 0 a rearrangement reached the far half of the cell. Started from the same rearrangement, the perfect supercell gains nothing that matters in PBEsol, so the rearrangement is the defect's own, and reaches too far for this cell. The study goes on without counting those runs of the defect, so none of the numbers below is settled.", "Our DFT code then relaxed the perfect cell and five of the defect's structures in DD-RSH-CAM, on the same lattice but without dispersion forces. The perfect cell's atoms moved by up to 0.02 Å, which gained 0.07 eV, and the defect's structures were given the same moves beforehand. The valence-band top and the gap of 2.85 eV are DD-RSH-CAM's by our DFT code for the crystal's own cell, whose atoms were relaxed likewise, but on a k-mesh and with its symmetry kept. That widened the gap by 0.09 eV. DD-RSH-CAM's share of exact exchange falls from 100% at short range to 14% at long range, which is the inverse of the crystal's electronic permittivity, and is half way between at 0.4 Å.", "At each structure's end our DFT code searched for a lower electronic state, with the net spin free. The atoms were held in that search, so it can miss a state that is lower only once they have moved. For the states that count it found none more than 0.03 eV lower.", "As the Fermi level rises through the gap, the defect's charge goes from +2 to 0. (+2/0) lies 1.91 eV above the valence-band top and 0.94 eV below the conduction-band bottom. It takes more than one electron at once, but there the charge +1 lies 0.03 eV higher, so near that a negative U isn't shown.", "Counting from the valence-band top, the study from r²SCAN+rVV10's energies, in HSE06's gap of 2.4 eV, has (+2/+1) at 1.51 eV; (+1/0) at 1.64 eV. That puts (+2/+1) 0.86 eV and (+1/0) 0.73 eV below HSE06's conduction-band bottom.", "At a charge of +2, it has 4 Se at 2.52 Å. At a charge of 0, it has 4 Se at 2.46 to 2.74 Å and 1 Ge at 2.90 Å, and one Ge atom has moved 1.0 Å away from it.", "The defect's own relaxation in DD-RSH-CAM gained 0.01 eV at +2, 0.05 eV at +1 and 0.03 eV at 0.", "At a charge of 0 the defect can capture a hole from the valence-band top, which frees 1.88 eV. Its luminescence isn't settled, since its levels aren't, so these numbers are only for information. The atoms then rearrange, by 23.3 amu^½ Å in mass-weighted distance, and give 1.39 eV to phonons, so the emission peaks at 0.49 eV. Of that relaxation, 0.03 eV is the correction for the cell's size, mostly for the ions' polarisation beyond it. The motion and its forces are only those within the cell. An atom moves by 1.5 Å or more, even to the nearest copy of the final structure. By the forces that set off that motion, the phonons' mean energy is 9 meV, and so the Huang–Rhys factor is 157. That makes the band 0.26 eV wide at half its height in the cold, and 0.63 eV at 300 K. The two states' parabolas cross 0.04 eV up, which is the classical barrier to capture without light. Any error in DD-RSH-CAM's gap passes into these energies. The two charges' structures weren't found in matching places and orientations, and copies that are alike in the crystal can differ in energy in this supercell at its one k-point. So the final state was relaxed again from its copy nearest the initial structure, and ended 0.08 eV higher. The relaxation above is to the state as first found, and is unsure by at least that difference, which is 6% of it. This capture is at the level (+1/0), 1.88 eV above the valence-band top and 0.97 eV below the conduction-band bottom. That isn't among the levels above, since the state at a charge of +1 misses being stable by 0.03 eV where it comes nearest. In that state, with one unpaired electron and 58% of the atoms' spin on one Ge and two Se, it has 4 Se at 2.43 to 2.54 Å.", "These further numbers aren't settled. Another state at a charge of 0 isn't counted, since a rearrangement reached the far half of the cell before the hybrid's own relaxation. If it is counted, then by DD-RSH-CAM's own states, at +2, +1 and 0, (+2/0) lies 0.99 eV below the conduction-band bottom."]}, "run_times": ["HSE06 single point, with a search for lower states, in our DFT code, 2 runs (48 to 49 atoms): 182 to 250 s each on 8 vCPUs (AMD EPYC).", "HSE06 relaxation, with a search for lower states, in our DFT code, 7 runs (48 to 49 atoms): 115 to 1,252 s each on 8 vCPUs (AMD EPYC, Intel Xeon).", "HSE06 band edges of the host in our DFT code (6 atoms): 10 s on 16 vCPUs (AMD EPYC).", "HSE06 relaxation of the host's own cell in our DFT code (6 atoms): 11 s on 8 vCPUs (AMD EPYC).", "HSE06 band edges of the host in our DFT code (6 atoms): 81 s on 8 vCPUs (Intel Xeon).", "DD-RSH-CAM single point, with a search for lower states, in our DFT code, 2 runs (48 to 49 atoms): 235 to 309 s each on 8 vCPUs (AMD EPYC).", "DD-RSH-CAM relaxation, with a search for lower states, in our DFT code, 7 runs (48 to 49 atoms): 191 to 4,161 s each on 8 vCPUs (AMD EPYC, Intel Xeon).", "DD-RSH-CAM band edges of the host in our DFT code (6 atoms): 13 s on 16 vCPUs (AMD EPYC).", "DD-RSH-CAM relaxation of the host's own cell in our DFT code (6 atoms): 17 s on 8 vCPUs (AMD EPYC).", "DD-RSH-CAM band edges of the host in our DFT code (6 atoms): 32 s on 8 vCPUs (Intel Xeon)."]}